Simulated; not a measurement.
{"formula": "EuPO4", "space_group": "P2_1/c", "property": "magnetic ordering temperature, exchange couplings and magnons", "method": {"name": "r²SCAN+U (U = 5.4 eV on Eu) linear response, with a classical Monte Carlo", "program": "The DFT code and UppASD 6.0.2", "known_error": "Our tests had too few crystals with such spins to give its error."}, "notes": ["The spins are turned slightly, with all the electrons free to relax, and the energy is mapped on E = −Σ J e·e over pairs of unit vectors, so a positive J favours parallel spins.", "The response is on a k-mesh of 72 points, with 252 empty bands and a smearing of 0.05 eV.", "The Curie–Weiss temperature is much rougher than an ordering temperature, and can have the wrong sign where couplings compete.", "With the same couplings, quantum spins S would have mean-field and Curie–Weiss temperatures (S + 1)/S times as large as these classical ones.", "The model leaves out the spins' dipolar energy, which matters where they order at a few kelvin.", "With a U the couplings and magnons may still be too strong. Classical spins order too low, which can hide that in the temperature.", "The remaining notes are on the crystal's structure and ground state.", "r²SCAN puts Eu's filled 4f levels too high, which narrows the gap of a compound of divalent Eu or closes it, and its volume can be 5% too small. It also binds trivalent Eu too weakly, by about 0.6 eV for each Eu atom beyond its usual error, in our test against measurement.", "Beside the open 4f shell of trivalent Ce, Eu or Yb, the gap in r²SCAN usually opens at the 4f levels, and was 4 to 8 times too narrow in our tests on five oxides.", "r²SCAN can choose the wrong magnetic order, or give one to a crystal that really has none."], "caution": "Some of these results are doubtful; see the notes after them.", "values": {"curie_temperature_K": null}, "structure": {"cell": {"a": 6.365, "b": 6.909, "c": 8.056, "beta": 126.37}, "sites": [["Eu", "4e", 0.1841, 0.1581, 0.2788], ["P", "4e", 0.3099, 0.6626, 0.1969], ["O", "4e", 0.1196, 0.6641, 0.6168], ["O", "4e", 0.1882, 0.5052, 0.2502], ["O", "4e", 0.3395, 0.6031, 0.0278], ["O", "4e", 0.409, 0.2122, 0.1217]], "relaxed_in": "r²SCAN", "starting_structure": "a measured one from the Crystallography Open Database"}, "ground_state": {"method": "r²SCAN", "program": "dft", "energy_above_hull_meV_per_atom": 0, "magnetic_order": "ferromagnetic"}, "notes_on_the_results": {"notes": ["None of the figures below is given as a value, since its Eu has the moment of the trivalent ion, whose real orbital moment cancels its spin, so that the real crystal may lack the model's spins on Eu.", "In this calculation it is an insulator. Its spins are Eu 6.00 μB, with what they induce around them.", "The chief couplings in meV, each with the first atom's number of such neighbours: Eu–Eu +0.08 (2 at 4.04 Å), +0.15 (1 at 4.08 Å), +0.12 (2 at 4.23 Å), +0.06 (1 at 4.23 Å), +0.01 (2 at 5.29 Å), −0.01 (2 at 7.04 Å).", "All of one atom's couplings add up to: Eu +0.68 meV. The model fades them out between 7 and 14 Å, and each sum is of the faded ones, though the chief couplings are given whole.", "In the model this order is stable against every small turn, so no spiral, canting or other order lies lower.", "In a classical Monte Carlo (UppASD) it orders at 1.9 K, against 2.6 K in mean field. The Curie–Weiss temperature is +2.6 K.", "Magnons, by UppASD's linear spin-wave theory without anisotropy: their band is 0.40 meV wide, and the stiffness D of ħω = Dq² is 0.66 meV Å², the geometric mean of three principal values that run from 0.56 to 0.84. That is an exchange stiffness A of 0.02 pJ/m.", "In our tests this response put near neighbours' couplings up to about 4 meV too far in favour of the order that it started from. With couplings as weak as these, that can decide whether the order is stable, and raise its temperature and its magnons' energies and speeds.", "The remaining notes are on the crystal's structure and ground state.", "Its Eu has a moment of about 6 μB, which marks it as trivalent, or nearly so. The real trivalent ion has no moment in its ground state, since its orbital moment, which is left out here, cancels its spin. r²SCAN also puts its one empty majority-spin 4f level at or just above the Fermi level, which closes any real gap or makes it far too narrow."]}, "run_times": {"this_property": ["r²SCAN+U single point (24 atoms, 60 k-points, spin-polarised, light settings): 13 s on 16 vCPUs (AMD EPYC).", "r²SCAN+U single point with exchange couplings (24 atoms, 72 k-points, spin-polarised): 9.8 min on 16 vCPUs (AMD EPYC).", "UppASD, classical Heisenberg Monte Carlo temperature scan with the model's ground state and spin waves (4 spins and 332 couplings per cell, supercells of some thousands of spins): 18 s on 16 vCPUs (AMD EPYC).", "Together these used 2.7 vCPU-hours."]}}